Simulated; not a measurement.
{"formula": "KGdP2O7·2H2O", "space_group": "P2_1/c", "property": "Mössbauer parameters", "of": {"nucleus": "155Gd"}, "method": {"name": "r²SCAN", "program": "dft", "known_error": "In our tests its isomer shifts missed 17 measured ones by 0.02 mm/s on average, of a range of 0.7."}, "notes": ["The parameters are for atoms at rest. Velocities are for the γ ray of 86.5 keV. The coupling is eQVzz, for the ground level's tabulated quadrupole moment Q of +1270 mb (Stone, IAEA, INDC(NDS)-0833, 2021).", "The isomer shift is against a source in SmPd₃, from the density at the nucleus by a straight line that is fitted to the measured shifts of 17 sites. Thirteen of those sites are in closely related silicides, and none is in an oxide. In our tests on three metals, Vzz was 0.4 to 1.6 times the measured one.", "Spin–orbit coupling is left out, which can move the gradients at and beside Gd. In our tests it moved some heavy elements' by next to nothing, and Bi's in Bi₂Se₃ by over half.", "The gradients are those of the magnetic state, whose order, uneven filling of the orbitals or slight distortion can give a site a gradient or an asymmetry that the structure's symmetry forbids.", "The remaining notes are on the crystal's structure and ground state.", "The gap in r²SCAN is typically 20 to 30% too narrow, by our tests.", "r²SCAN can choose the wrong magnetic order, or give one to a crystal that really has none."], "caution": "The crystal's structure or ground state is in some doubt; see the notes after the results.", "structure": {"cell": {"a": 7.76, "b": 10.51, "c": 10.229, "beta": 93.01}, "sites": [["K", "4e", 0.2514, 0.2213, 0.1512], ["Gd", "4e", 0.2518, 0.6187, 0.3316], ["H", "4e", 0.1566, 0.6052, 0.0423], ["H", "4e", 0.291, 0.0076, 0.5441], ["H", "4e", 0.4219, 0.0776, 0.368], ["H", "4e", 0.4629, 0.192, 0.4577], ["P", "4e", 0.0316, 0.654, 0.6236], ["P", "4e", 0.3921, 0.6045, 0.6668], ["O", "4e", 0.0414, 0.7357, 0.2187], ["O", "4e", 0.0609, 0.6958, 0.4842], ["O", "4e", 0.1306, 0.0758, 0.8652], ["O", "4e", 0.1912, 0.5587, 0.666], ["O", "4e", 0.2259, 0.5497, 0.0991], ["O", "4e", 0.3772, 0.1252, 0.441], ["O", "4e", 0.4147, 0.7123, 0.765], ["O", "4e", 0.4253, 0.6461, 0.528], ["O", "4e", 0.4894, 0.014, 0.2122]], "relaxed_in": "r²SCAN", "starting_structure": "a calculated one from the Materials Project"}, "values": {"sites": {"Gd": {"isomer_shift_mm_per_s": 0.56, "quadrupole_coupling_mm_per_s": 3.3, "Vzz_1e21_V_per_m2": 7.49, "asymmetry": 0.33, "Vzz_axis": "at 68° to its shortest bond (to O)"}}}, "ground_state": {"method": "r²SCAN", "program": "dft", "energy_above_hull_meV_per_atom": 21, "magnetic_order": "ferromagnetic", "kind_of_order_is_decided_in_this_method": false}, "notes_on_the_results": {"notes": ["No hyperfine field is given, since in our tests at Eu and Gd its contact part was 3 to 8 times the whole measured field.", "The remaining notes are on the crystal's structure and ground state.", "Learned potentials relaxed some other structures of this formula and put them higher, and DFT didn't calculate them, so one may still be lower.", "The magnetic order is undecided, since the lowest states are too close to rank with confidence."]}, "run_times": {"this_property": ["r²SCAN single point with electric field gradients (68 atoms, 54 k-points, spin-polarised): 2.3 min on 16 vCPUs (AMD EPYC)."]}}